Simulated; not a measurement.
{"formula": "CsKPaCl6", "space_group": "P-31c", "property": "electric field gradients and quadrupole couplings", "method": {"name": "r²SCAN+rVV10", "program": "dft", "known_error": "In our tests on 74 crystals, none a known magnet or with a U, 83 quadrupole couplings lay typically 10% from the measured ones, but small ones can be far off, and in four salts with nearly degenerate d orbitals Fe's Mössbauer splittings were mostly 1.6 to 3 times too large."}, "notes": ["The gradients are for atoms at rest. Vzz is the tensor's principal value of largest size. A coupling is the size of eQVzz/h, for the isotope's tabulated quadrupole moment Q (Stone, IAEA, INDC(NDS)-0833, 2021).", "Spin–orbit coupling is left out, which can move the gradients at and beside Pa. In our tests it moved some heavy elements' by next to nothing, and Bi's in Bi₂Se₃ by over half.", "The gradients are those of the magnetic state, whose order, uneven filling of the orbitals or slight distortion can give a site a gradient or an asymmetry that the structure's symmetry forbids. Where it makes a site's atoms differ, the largest is given. An NQR line leaves out the hyperfine field of that order, which would split it.", "The remaining notes are on the crystal's structure and ground state.", "Few compounds of Pa have been made, so a missing competing phase is likelier than usual.", "A partly filled 5f shell has several states in r²SCAN, and a calculation can end in one that is up to 0.1 eV per atom above the lowest, with another gap and another ranking of the magnetic orders.", "r²SCAN puts the filled 5f levels of protactinium too high and the empty ones too low, so the real gap may be much wider than r²SCAN's, as it was by 1.5 to 2 eV in our tests of three dioxides.", "With spin–orbit coupling a gap in r²SCAN+rVV10 is usually too narrow, so it needn't be nearer the real one than the gap without.", "r²SCAN+rVV10 can choose the wrong magnetic order, or give one to a crystal that really has none."], "caution": "The crystal's structure or ground state is in some doubt; see the notes after the results.", "values": {"sites": {"Cs": {"Vzz_1e21_V_per_m2": 3.6, "asymmetry": 0.0, "isotope": "133Cs", "quadrupole_coupling_size_MHz": 0.299, "highest_NQR_line_MHz": 0.064}, "K": {"Vzz_1e21_V_per_m2": 1.85, "asymmetry": 0.0, "isotope": "39K", "quadrupole_coupling_size_MHz": 2.7, "highest_NQR_line_MHz": 1.35}, "Pa": {"Vzz_1e21_V_per_m2": null}, "Cl": {"Vzz_1e21_V_per_m2": 3.36, "asymmetry": 0.64, "Vzz_axis": "towards a neighbouring Pa", "isotope": "35Cl", "quadrupole_coupling_size_MHz": 6.64, "highest_NQR_line_MHz": 3.54}}}, "structure": {"cell": {"a": 8.189, "c": 10.741}, "sites": [["Cs", "2c", "1/3", "2/3", 0.25], ["K", "2b", 0, 0, 0], ["Pa", "2d", "2/3", "1/3", 0.25], ["Cl", "12i", 0.0765, 0.3901, 0.6107]], "relaxed_in": "r²SCAN+rVV10", "starting_structure": "a calculated one from the Alexandria database"}, "ground_state": {"method": "r²SCAN+rVV10", "program": "dft", "energy_above_hull_meV_per_atom": 53, "magnetic_order": "ferromagnetic", "kind_of_order_is_decided_in_this_method": false}, "notes_on_the_results": {"notes": ["In 10²¹ V/m², Vzz comes out as +5.39 (asymmetry 0.00) at Pa. That isn't given as a value, since the f shell may be partly filled, and this calculation can't be relied on for which of its orbitals are filled.", "By Löwdin's projections, Cl's p orbital along the axis of Vzz holds 1.76 electrons, and the two across it 1.83 each on average. These counts move charge from anions to cations, so they compare only between sites with like neighbours, and to about 0.03 electron. In our tests an imbalance of under 0.2 electron followed the gradient poorly.", "The remaining notes are on the crystal's structure and ground state.", "The ground state's moments on protactinium are the spins alone, without the orbital moments that spin–orbit coupling brings. The real moments on protactinium, and their order, may be quite different, or they may vanish.", "The magnetic order is undecided, since the lowest states are too close to rank with confidence. The spins lie 7.2 Å or more apart and hardly couple, so they would be paramagnetic at all but the lowest temperatures."]}, "run_times": {"this_property": ["r²SCAN+rVV10 single point with electric field gradients (18 atoms, 81 k-points, spin-polarised): 44 s on 16 vCPUs (Intel Xeon).", "r²SCAN+rVV10 single point (18 atoms, 81 k-points, spin-polarised): 49 s on 16 vCPUs (Intel Xeon).", "Together these used 25 vCPU-minutes."]}}